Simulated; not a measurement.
{"formula": "Ca2Rh5B2Sb", "space_group": "P4/mbm", "property": "plasma frequency and Fermi velocity", "method": {"name": "r²SCAN", "program": "The DFT code and BoltzTraP2 26.3.1", "known_error": "In our tests on 28 metals, its plasma frequencies missed the measured ones by 13% in the median and were mostly too high, most of all in the magnets Fe and FeSn, at 1.7 and 2.6 times the measured."}, "notes": ["BoltzTraP2 interpolated the bands from 1260 irreducible k-points. The sums over the Fermi surface are at 300 K, without spin–orbit coupling. The plasma frequency is Drude's, unscreened. All electrons are taken to have one mean free path λ, which isn't calculated. Correlations that make electrons heavier are left out."], "structure": {"cell": {"a": 9.676, "c": 3.114}, "sites": [["Ca", "4g", 0.1761, 0.6761, 0], ["Rh", "2c", 0, 0.5, 0.5], ["Rh", "8j", 0.0704, 0.2258, 0.5], ["B", "4g", 0.3797, 0.8797, 0], ["Sb", "2a", 0, 0, 0]], "relaxed_in": "r²SCAN", "starting_structure": "a calculated one from the Alexandria database"}, "values": {"plasma_frequency_eV": 2.76, "rms_fermi_velocity_1e5_m_per_s": 3.17, "resistivity_times_mean_free_path_1e-16_ohm_m2": 25.0, "lowest_plasma_frequency_eV": 2.48, "highest_plasma_frequency_eV": 3.25, "resistivity_times_mean_free_path_along_best_axis_1e-16_ohm_m2": 16.6, "resistivity_times_mean_free_path_along_worst_axis_1e-16_ohm_m2": 33.5}, "ground_state": {"method": "r²SCAN", "program": "dft", "energy_above_hull_meV_per_atom": 35, "magnetic_order": "none"}, "notes_on_the_results": {"notes": ["The plasma frequency is 2.48 eV in the ab plane and 3.25 along c, with a root mean square of 2.76. On their own k-mesh, these sums have 0.42 states per eV and atom at the Fermi level.", "The resistivity times λ is 33.5 × 10⁻¹⁶ Ω m² in the ab plane and 16.6 along c, with a harmonic mean of 25.0."]}, "run_times": {"this_property": ["r²SCAN single point with band energies, 10 runs (20 atoms, 144 k-points): from 17 s (bands at 200 k-points) to 78 s (bands at 320 k-points) on 16 vCPUs, summing to 6.4 min.", "BoltzTraP2, band interpolation and Boltzmann transport, 5 runs (20 atoms, 12 bands): from 4 s (42 irreducible k-points) to 13 s (1,260 irreducible k-points) on 4 vCPUs (AMD EPYC), summing to 30 s.", "Together these used 1.7 vCPU-hours."]}}